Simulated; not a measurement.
{"formula": "Ir4Sn3Ge", "space_group": "Pm", "property": "plasma frequency and Fermi velocity", "method": {"name": "r²SCAN", "program": "The DFT code and BoltzTraP2 26.3.1", "known_error": "In our tests on 28 metals, its plasma frequencies missed the measured ones by 13% in the median and were mostly too high, most of all in the magnets Fe and FeSn, at 1.7 and 2.6 times the measured."}, "notes": ["BoltzTraP2 interpolated the bands from 969 irreducible k-points. The sums over the Fermi surface are at 300 K, without spin–orbit coupling. The plasma frequency is Drude's, unscreened. All electrons are taken to have one mean free path λ, which isn't calculated. Correlations that make electrons heavier are left out."], "structure": {"cell": {"a": 5.661, "b": 3.915, "c": 6.668, "beta": 90.14}, "sites": [["Ir", "1a", 0, 0, 0], ["Ir", "1a", 0.4835, 0, 0.9683], ["Ir", "1b", 0.0057, 0.5, 0.4947], ["Ir", "1b", 0.4862, 0.5, 0.5374], ["Sn", "1a", 0.2718, 0, 0.3293], ["Sn", "1a", 0.7689, 0, 0.6568], ["Sn", "1b", 0.722, 0.5, 0.1675], ["Ge", "1b", 0.2185, 0.5, 0.8409]], "relaxed_in": "r²SCAN", "starting_structure": "a calculated one from the Open Quantum Materials Database"}, "values": {"plasma_frequency_eV": 5.48, "rms_fermi_velocity_1e5_m_per_s": 7.78, "resistivity_times_mean_free_path_1e-16_ohm_m2": 13.3, "lowest_plasma_frequency_eV": 4.04, "highest_plasma_frequency_eV": 6.29, "resistivity_times_mean_free_path_along_best_axis_1e-16_ohm_m2": 10.4, "resistivity_times_mean_free_path_along_worst_axis_1e-16_ohm_m2": 21.2}, "ground_state": {"method": "r²SCAN", "program": "dft", "energy_above_hull_meV_per_atom": 45, "magnetic_order": "none"}, "notes_on_the_results": {"notes": ["The plasma frequency is 6.29 eV along b, 5.85 along c and 4.04 along a, with a root mean square of 5.48. On their own k-mesh, these sums have 0.35 states per eV and atom at the Fermi level.", "The resistivity times λ is 10.4 × 10⁻¹⁶ Ω m² along b, 12.1 along c and 21.2 along a, with a harmonic mean of 13.3."]}, "run_times": {"this_property": ["r²SCAN single point with band energies, 5 runs (8 atoms, 280 k-points): from 16 s (bands at 140 k-points) to 29 s (bands at 969 k-points) on 16 vCPUs, summing to 1.8 min.", "BoltzTraP2, band interpolation and Boltzmann transport, 3 runs (8 atoms, 5 bands): from 8 s (371 irreducible k-points) to 10 s (969 irreducible k-points) on 4 vCPUs (AMD EPYC), summing to 27 s.", "Together these used 30 vCPU-minutes."]}}